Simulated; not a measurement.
{"formula": "LiCaMnF6", "space_group": "C2/c", "property": "magnetic ground state among collinear orders", "method": {"name": "r²SCAN+U (U = 1.7 eV on Mn)", "program": "dft", "known_error": "On oxides and halides with a U in our tests, it told rightly whether a magnet has a net moment or is an antiferromagnet in 158 of 184, missed measured ordered moments by 0.3 μB on average, and gave an order to 10 of 11 that really have none. Its competing phases and elements may have used any of our builds. Put on one zero, their energies agreed within 0.13 meV per atom in nine of ten, but about one magnetic run in fifty ended in another state."}, "notes": ["The moments are spins alone, and a site's is that within a sphere whose radius is about 0.4 of its atom's shortest bond.", "A label such as F1 counts that element's sites, in the structure's order.", "In our tests on five chlorides and bromides, the gap in r²SCAN with a U was up to 1.5 eV too narrow. We have tested no fluoride, whose gap may be several eV too narrow.", "With a U, an order of the d orbitals can distort a crystal far more than it really does."], "caution": "Some of these results are doubtful; see the notes after them.", "values": {"magnetic_order": "ferromagnetic", "kind_of_order_is_decided_in_this_method": false, "net_moment_μB_per_formula_unit": 4.0, "magnetisation_T": 0.42, "site_moments_μB": {"Mn": 3.27, "F1": 0.04, "F2": 0.04}, "list_of_orders": [{"order": "parallel spins", "energy_meV_per_magnetic_atom": 0}, {"order": "spins opposed in none of the Mn–Mn pairs at 5.00 Å, half at 5.63 Å and half at 5.81 Å", "energy_meV_per_magnetic_atom": 0.0}, {"order": "spins opposed in none of the Mn–Mn pairs at 5.00 Å, all at 5.63 Å and all at 5.81 Å", "energy_meV_per_magnetic_atom": 0.1}, {"order": "spins opposed in all of the Mn–Mn pairs at 5.00 Å, half at 5.63 Å and all at 5.81 Å", "energy_meV_per_magnetic_atom": 0.3}]}, "structure": {"cell": {"a": 4.999, "b": 9.074, "c": 9.804, "beta": 91.43}, "sites": [["Li", "4e", 0, 0.3482, 0.25], ["Ca", "4a", 0, 0, 0], ["Mn", "4e", 0, 0.6714, 0.25], ["F", "8f", 0.1486, 0.4926, 0.6396], ["F", "8f", 0.1745, 0.1765, 0.6377], ["F", "8f", 0.1961, 0.177, 0.1416]], "relaxed_in": "r²SCAN+U (U = 1.7 eV on Mn)", "starting_structure": "a calculated one from the Open Quantum Materials Database"}, "ground_state": {"method": "r²SCAN+U", "program": "dft", "energy_above_hull_meV_per_atom": 23}, "notes_on_the_results": {"notes": ["By their coarse meshes of k-points, the list's energies can be several meV off.", "The lowest orders that were compared lie within 1 meV per magnetic atom of each other, so in this method the crystal would order only below about 10 K, if at all, unless other pairs of spins couple more strongly.", "The crystal's relaxation began in space group P-31c with 18 atoms in the primitive cell, and didn't keep that symmetry.", "The magnetic order is undecided, since the lowest states are too close to rank with confidence. One of them has opposed spins and no net moment, and the values are for another.", "This is the lowest state found from ten collinear starts. The list's distances and energies, per Mn, are from rougher runs with fewer k-points, on the structure relaxed from parallel spins. The gap depends on the order: in r²SCAN+U and on the same k-points, another state, with opposed spins and no net moment, has a gap that is 0.09 eV wider. The list leaves out further states, from +0.3 up.", "The electrons with a U may settle in several states, and this is the lowest that a search found in this cell. The orbitals with a U have less symmetry than the starting structure, and the atoms were free to follow. A run that starts from free atoms' orbitals, with high parallel spins, ends instead in a metal. That lies 24 meV per atom above the lowest state that a search of the orbitals finds, with both on a starting guess that a learned potential had relaxed and DFT hadn't."]}}